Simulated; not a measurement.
{"formula": "Sc3Cu2In4", "space_group": "C2/m", "property": "magnetic ordering temperature, exchange couplings and magnons", "method": {"name": "r²SCAN linear response, with a classical Monte Carlo", "program": "The DFT code and UppASD 6.0.2"}, "notes": ["The spins are turned slightly, with all the electrons free to relax, and the energy is mapped on E = −Σ J e·e over pairs of unit vectors, so a positive J favours parallel spins.", "The model leaves out anisotropy, which can hold a collinear order against a small gain.", "The Curie–Weiss temperature is much rougher than an ordering temperature, and can have the wrong sign where couplings compete.", "A coupling's neighbours are the number of such pairs that an atom of its first site has, on average.", "An element's sites are numbered as they come in the structure."], "caution": "Some of these results are doubtful; see the notes after them.", "values": {"curie_temperature_K": null, "mean_field_temperature_K": null, "curie_weiss_temperature_K": 154, "model_keeps_the_order": false, "magnon_bandwidth_meV": null, "mean_spins_with_what_they_induce_μB": {"Sc1": 0.42, "Sc2": 0.44}, "chief_couplings": [{"pair": "Sc2–Sc2", "distance_Å": 3.16, "neighbours": 1, "J_meV": 15.8}, {"pair": "Sc2–Sc2", "distance_Å": 4.64, "neighbours": 2, "J_meV": 1.4}, {"pair": "Sc2–Sc2", "distance_Å": 4.67, "neighbours": 2, "J_meV": 1.5}, {"pair": "Sc2–Sc2", "distance_Å": 5.62, "neighbours": 4, "J_meV": 1.4}, {"pair": "Sc2–Sc2", "distance_Å": 6.56, "neighbours": 1, "J_meV": 1.5}, {"pair": "Sc1–Sc2", "distance_Å": 3.28, "neighbours": 2, "J_meV": 13.6}, {"pair": "Sc1–Sc2", "distance_Å": 4.59, "neighbours": 4, "J_meV": 1.5}]}, "structure": {"cell": {"a": 10.337, "b": 4.636, "c": 8.592, "beta": 119.03}, "sites": [["Sc", "2a", 0, 0, 0], ["Sc", "4i", 0.3385, 0, 0.3349], ["Cu", "4i", 0.3937, 0, 0.7186], ["In", "4i", 0.0708, 0, 0.3918], ["In", "4i", 0.295, 0, 0.9432]], "relaxed_in": "r²SCAN", "starting_structure": "a calculated one from the Alexandria database"}, "ground_state": {"method": "r²SCAN", "program": "dft", "energy_above_hull_meV_per_atom": 49, "magnetic_order": "ferromagnetic"}, "notes_on_the_results": {"notes": ["In this calculation it is a metal.", "All of one atom's couplings add up to: Sc1 +37.3, Sc2 +40.9 meV. The model fades them out between 12 and 24 Å, and each sum is of the faded ones, though the chief couplings are given whole.", "Cooled in UppASD, the model ends in a spiral with a period of about 23 Å, 3.7 meV per spin below this order. That gain is 15.8% of the cooled state's energy. In that state the Sc2–Sc2 pairs at 5.62 Å that are parallel in this order have a mean cosine of +0.56, and the Sc2–Sc2 pairs at 13.85 Å that are parallel in this order have a mean cosine of −0.66.", "In a classical Monte Carlo (UppASD) the cooled state orders at 115 K, against 180 K in mean field. Since that state isn't the collinear order that was calculated, neither of its temperatures is given as a value. Couplings from small turns may not hold so far from the calculated order, so they suggest only that turning some spins would lower it. Moments this small change their size as they turn, which the model leaves out, so the temperatures may be wrong by a factor of two or more.", "The response is on a k-mesh of 540 points, with a smearing of 0.1 eV.", "A metal's distant couplings converge slowly. In our test on 142 metals of up to 16 atoms, by the force theorem, a k-mesh 1.5 times as fine, with the couplings faded out by 36 Å, changed the mean-field temperature by a median 1%. It changed those stiffnesses and magnon speeds that we would give as values by a median 3%, and one in ten by over 14%, and it reversed the order's stability against small turns in 9 of the metals.", "The remaining notes are on the crystal's structure and ground state.", "DFT often gives a metal weak moments that the real one lacks, so this one's may not be real."]}, "run_times": {"this_property": ["r²SCAN single point (9 atoms, 100 k-points, spin-polarised, light settings): 16 s on 4 vCPUs (AMD EPYC).", "r²SCAN single point with exchange couplings (9 atoms, 540 k-points, spin-polarised): 15 min on 16 vCPUs (Intel Xeon).", "UppASD, classical Heisenberg Monte Carlo temperature scan with the model's ground state (3 spins and 1,438 couplings per cell, supercells of some thousands of spins): 12 min on 2 vCPUs (AMD EPYC).", "Together these used 4.5 vCPU-hours."]}}